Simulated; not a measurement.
{"series": "Mn (in place of Al) paired with another guest in RuAl", "what_changes": "the other guest", "about": "These values are gathered from the members' own records, and the series may have further members that aren't given here. A pair of members is compared in the methods that have both. The methods disagree on it if two put it in opposite orders, each by more than any stated margin, and it's otherwise too close to tell if one is within that margin. Signs are counted likewise. A percentage is null where the mean size is within the margin. Agreement between methods doesn't show that they're right.", "quantities": [{"quantity": "the greatest binding energy among the forms calculated, positive where the two attract, in eV", "methods_and_checks": ["Plane-wave PAW DFT in VASP 6.6.1, at 0 K and with no zero-point energy, in one periodic supercell of the ideal crystal. The learned potential PET-MAD proposed starts, and r²SCAN relaxed them. PBEsol and RPBE are single points on those structures, scaled to each one's own volume, and might themselves prefer others. All three share r²SCAN's corrections for a denser k-mesh and for elastic images. Against five measured pairs of substitutional metals in Cu and Ag, r²SCAN's mean error is 0.03 eV (29%), and it missed our mark on their differences, so close members may be out of order. It binds six measured pairs with interstitial guests in Nb and Ta 8 to 80% too weakly, which met our mark for two interstitials, and missed it for an interstitial with a substitutional guest. Compounds haven't been checked. In three tests in Al and Cu, a larger cell moved r²SCAN's values by 0.001 to 0.08 eV (2 to 60%)."], "members": [{"member": "Mn (in place of Al)", "note": "r²SCAN's are 4.23 Å apart. Its own record lists doubts.", "r²SCAN": -0.004, "PBEsol": 0.006, "RPBE": 0.002}, {"member": "O (between the sites)", "note": "r²SCAN's are 4.50 Å apart. Its own record lists doubts.", "r²SCAN": 0.016, "PBEsol": 0.035, "RPBE": 0.026}], "agreement": {"margin": 0.02, "all methods": {"on_each_member's_sign": {"agree": 0, "disagree": 0, "too_close_to_tell": 2}, "on_each_pair's_order": {"agree": 0, "disagree": 0, "too_close_to_tell": 1}}, "PBEsol against r²SCAN": {"on_each_member's_sign": {"agree": 0, "disagree": 0, "too_close_to_tell": 2}, "on_each_pair's_order": {"agree": 0, "disagree": 0, "too_close_to_tell": 1}, "mean_difference": 0.0145, "mean_absolute_difference_as_percent_of_the_mean_size": null, "mean_absolute_difference_in_changes_between_members_as_percent_of_their_mean_size": null}, "RPBE against r²SCAN": {"on_each_member's_sign": {"agree": 0, "disagree": 0, "too_close_to_tell": 2}, "on_each_pair's_order": {"agree": 0, "disagree": 0, "too_close_to_tell": 1}, "mean_difference": 0.008, "mean_absolute_difference_as_percent_of_the_mean_size": null, "mean_absolute_difference_in_changes_between_members_as_percent_of_their_mean_size": null}}}, {"quantity": "the binding energy of the closest form calculated (r²SCAN's lowest of any within 0.15 Å of the least distance), positive where the two attract, in eV", "methods_and_checks": ["Plane-wave PAW DFT in VASP 6.6.1, at 0 K and with no zero-point energy, in one periodic supercell of the ideal crystal. The learned potential PET-MAD proposed starts, and r²SCAN relaxed them. PBEsol and RPBE are single points on those structures, scaled to each one's own volume, and might themselves prefer others. All three share r²SCAN's corrections for a denser k-mesh and for elastic images. Against five measured pairs of substitutional metals in Cu and Ag, r²SCAN's mean error is 0.03 eV (29%), and it missed our mark on their differences, so close members may be out of order. It binds six measured pairs with interstitial guests in Nb and Ta 8 to 80% too weakly, which met our mark for two interstitials, and missed it for an interstitial with a substitutional guest. Compounds haven't been checked. In three tests in Al and Cu, a larger cell moved r²SCAN's values by 0.001 to 0.08 eV (2 to 60%)."], "members": [{"member": "Mn (in place of Al)", "note": "r²SCAN's are 3.02 Å apart. Its own record lists doubts.", "r²SCAN": -0.093, "PBEsol": -0.09, "RPBE": -0.095}, {"member": "O (between the sites)", "note": "r²SCAN's are 1.95 Å apart. Its own record lists doubts.", "r²SCAN": -0.45, "PBEsol": -0.306, "RPBE": -0.374}], "agreement": {"margin": 0.02, "all methods": {"on_each_member's_sign": {"agree": 2, "disagree": 0}, "on_each_pair's_order": {"agree": 1, "disagree": 0}}, "PBEsol against r²SCAN": {"on_each_member's_sign": {"agree": 2, "disagree": 0}, "on_each_pair's_order": {"agree": 1, "disagree": 0}, "mean_difference": 0.0735, "mean_absolute_difference_as_percent_of_the_mean_size": 27.1, "mean_absolute_difference_in_changes_between_members_as_percent_of_their_mean_size": 39.5}, "RPBE against r²SCAN": {"on_each_member's_sign": {"agree": 2, "disagree": 0}, "on_each_pair's_order": {"agree": 1, "disagree": 0}, "mean_difference": 0.037, "mean_absolute_difference_as_percent_of_the_mean_size": 14.4, "mean_absolute_difference_in_changes_between_members_as_percent_of_their_mean_size": 21.8}}}]}